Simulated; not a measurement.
{"formula": "ZnAlSb2", "space_group": "I-42d", "property": "electric field gradients and quadrupole couplings", "method": {"name": "r²SCAN+rVV10", "program": "dft", "known_error": "In our tests on 74 crystals, 83 quadrupole couplings of various elements lay typically 10% from the measured ones, and within 25% four times in five, though small ones can be far off."}, "notes": ["The gradients are for atoms at rest. Vzz is the tensor's principal value of largest size. A coupling is the size of eQVzz/h, for the isotope's tabulated quadrupole moment Q (Stone, IAEA, INDC(NDS)-0833, 2021).", "Spin–orbit coupling is left out, which can move the gradients at and beside Sb. In our tests it moved some heavy elements' by next to nothing, and Bi's in Bi₂Se₃ by over half."], "caution": "Some of these results are doubtful; see the notes after them.", "structure": {"cell": {"a": 6.143, "c": 11.993}, "sites": [["Zn", "4a", 0, 0, 0], ["Al", "4b", 0, 0, 0.5], ["Sb", "8d", 0.2436, 0.25, 0.125]], "relaxed_in": "r²SCAN+rVV10", "starting_structure": "a calculated one from the Alexandria database"}, "values": {"sites": {"Zn": {"Vzz_1e21_V_per_m2": 0.7, "asymmetry": 0.0, "isotope": "67Zn", "quadrupole_coupling_size_MHz": 2.07, "highest_NQR_line_MHz": 0.62}, "Al": {"Vzz_1e21_V_per_m2": 0.19, "asymmetry": 0.0, "isotope": "27Al", "quadrupole_coupling_size_MHz": 0.684, "highest_NQR_line_MHz": 0.205}, "Sb": {"Vzz_1e21_V_per_m2": 2.22, "asymmetry": 0.56, "Vzz_axis": "at 41° to its shortest bond (to Zn)", "isotope": "121Sb", "quadrupole_coupling_size_MHz": 29.2, "highest_NQR_line_MHz": 8.3}}}, "ground_state": {"method": "r²SCAN+rVV10", "program": "dft", "energy_above_hull_meV_per_atom": 108, "magnetic_order": "none"}, "notes_on_the_results": {"notes": ["At Sb, a coarser mesh of k-points changes the gradient by 8%.", "By Löwdin's projections, Sb's p orbital along the axis of Vzz holds 1.33 electrons, and the two across it 1.25 each on average. These counts move charge from anions to cations, so they compare only between sites with like neighbours, and to about 0.03 electron. In our tests an imbalance of under 0.2 electron followed the gradient poorly.", "At Zn and Al, a coarser mesh of k-points may change the gradient by up to a quarter, or by 0.04 × 10²¹ V/m² where it is small."]}, "run_times": {"this_property": ["r²SCAN+rVV10 single point with electric field gradients, 2 runs (8 atoms): 14 s (2,025 k-points) and 16 s (864 k-points) on 16 vCPUs.", "r²SCAN+rVV10 single point (8 atoms, 432 k-points): 44 s on 4 vCPUs (Intel Xeon).", "Together these used 11 vCPU-minutes."]}}